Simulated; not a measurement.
{"formula": "Ca4YPd5", "space_group": "P4/mmm", "property": "plasma frequency and Fermi velocity", "method": {"name": "r²SCAN", "program": "The DFT code and BoltzTraP2 26.3.1", "known_error": "In our tests on 28 metals, its plasma frequencies missed the measured ones by 13% in the median and were mostly too high, most of all in the magnets Fe and FeSn, at 1.7 and 2.6 times the measured."}, "notes": ["BoltzTraP2 interpolated the bands from 630 irreducible k-points. The sums over the Fermi surface are at 300 K, without spin–orbit coupling. The plasma frequency is Drude's, unscreened. All electrons are taken to have one mean free path λ, which isn't calculated. Correlations that make electrons heavier are left out."], "values": {"plasma_frequency_eV": 4.62, "rms_fermi_velocity_1e5_m_per_s": 7.1, "resistivity_times_mean_free_path_1e-16_ohm_m2": 17.9, "lowest_plasma_frequency_eV": 4.55, "highest_plasma_frequency_eV": 4.66, "resistivity_times_mean_free_path_along_best_axis_1e-16_ohm_m2": 17.0, "resistivity_times_mean_free_path_along_worst_axis_1e-16_ohm_m2": 20.0}, "structure": {"cell": {"a": 3.503, "c": 17.586}, "sites": [["Ca", "2g", 0, 0, 0.2016], ["Ca", "2g", 0, 0, 0.4005], ["Y", "1a", 0, 0, 0], ["Pd", "1d", 0.5, 0.5, 0.5], ["Pd", "2h", 0.5, 0.5, 0.0923], ["Pd", "2h", 0.5, 0.5, 0.3005]], "relaxed_in": "r²SCAN", "starting_structure": "a calculated one from the Alexandria database"}, "ground_state": {"method": "r²SCAN", "program": "dft", "energy_above_hull_meV_per_atom": 3, "magnetic_order": "none"}, "notes_on_the_results": {"notes": ["The plasma frequency is 4.66 eV in the ab plane and 4.55 along c, with a root mean square of 4.62. On their own k-mesh, these sums have 0.35 states per eV and atom at the Fermi level.", "The resistivity times λ is 17.0 × 10⁻¹⁶ Ω m² in the ab plane and 20.0 along c, with a harmonic mean of 17.9."]}, "run_times": {"this_property": ["r²SCAN single point with band energies (10 atoms, 256 k-points, bands at 56 k-points): 25 s on 4 vCPUs (AMD EPYC).", "r²SCAN single point with band energies, 6 runs (10 atoms, 256 k-points): from 12 s (bands at 112 k-points) to 18 s (bands at 630 k-points) on 16 vCPUs (AMD EPYC), summing to 90 s.", "BoltzTraP2, band interpolation and Boltzmann transport, 4 runs (10 atoms): from 10 s (9 bands, 264 irreducible k-points) to 16 s (9 bands, 112 irreducible k-points) on 4 vCPUs (AMD EPYC), summing to 52 s.", "Together these used 29 vCPU-minutes."]}}